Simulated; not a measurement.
{"material": "amorphous SiO₂/largely crystalline HfO₂ with an oxide layer of 75% Lu and 25% Nb", "family": "dipole layers between amorphous silica and largely crystalline hafnia", "design": {"dopant": "Lu", "codopant": "Nb", "share": 25}, "added_cations_1e14_per_cm2": {"Lu": 5.44, "Nb": 1.81}, "method": "Learned potentials made this structure. NEP89 quenched the two films, and PET-MAD relaxed them, and then, with every mass set to 25 u, melted the middle of the stack at 5000 K, held it at 3200 K for 4.5 ps, cooled it to 1400 K in 9 ps and then to 100 K, and relaxed it. r²SCAN at 500 eV (PAW, Γ point, dipole correction) then relaxed it for up to 12 steps, towards 0.12 eV/Å. Atoms tagged 0 stayed where the potentials put them, and those tagged 2 moved as one body. The undoped stacks' and crystalline oxides' values were calculated beforehand in the DFT code, with the same PAW files. A threshold shift is the vacuum step of a blank, which is the same stack with a layer of HfO₂, less this stack's.", "check_against_measurements": "This method missed its check: for six elements, differences between mean shifts were 0.32 V off, where 0.25 was allowed and predicting no change gives 0.44. That supports a large change's direction, and not its size. The other quantities are unchecked. No measured shift was compared for Lu. No measured shift was compared for Nb.", "limits": "There is no silicon channel, gate metal or fixed charge, and the layer was put at the interface by hand. The potentials have no explicit long-range electrostatics. PET-MAD's energies favour large dipoles more than r²SCAN's do, so it probably exaggerates differences between layers. The slab's free faces can set its gap. The melt's height is fixed by an assumed volume for each oxide, which the added thickness mostly repeats.", "note": "This is one small glass. Its step scatters from glass to glass by 0.6 to 1.2 V, depending on the layer, so only the mean of many is a prediction. A state's shares are as the DFT code divides it among the atoms, and another division would give other shares.", "zero_of_the_shifts": "The blank only adds HfO₂ to HfO₂, which should shift nothing, yet its vacuum step lies 0.26 ± 0.05 V from that of the stack with no layer, for an unknown cause. So the zero of these shifts is unsure by about that much, and those from the blank were mostly more negative than the measured ones. This layer's mean shift is negative from the blank and positive from the stack with no layer, so the calculation doesn't show which way it moves a threshold.", "threshold_shift_of_all_cells_V": {"mean": -0.088, "standard_error": 0.078, "cells": 126, "mean_from_the_stack_with_no_layer": 0.186}, "r2SCAN": {"vacuum_step_hafnia_less_silica_eV": -1.934, "slab_gap_eV": 3.209, "highest_filled_state_shares": {"O": 0.86, "Si": 0.03, "Hf": 0.0, "Lu": 0.11, "Nb": 0.0}, "lowest_empty_state_shares": {"O": 0.32, "Si": 0.01, "Hf": 0.03, "Lu": 0.02, "Nb": 0.62}, "threshold_shift_V": 0.238, "largest_force_left_eV_per_angstrom": 0.065, "dopants": {"Lu": {"effective_coordination_number": 5.34, "oxygen_bond_angstrom": 2.233, "share_of_its_oxygens_on_Si": 0.68, "share_of_its_oxygens_on_Hf": 0.32}, "Nb": {"effective_coordination_number": 4.24, "oxygen_bond_angstrom": 1.915, "share_of_its_oxygens_on_Si": 0.11, "share_of_its_oxygens_on_Hf": 0.56}}, "Si_O_Si_bridges": 40, "oxygens_on_one_Si": 16, "O_O_bonds": 0}, "structure_from_the_learned_potentials": {"cell_angstrom": [10.5, 10.5, 29.0], "elements": "O O O O O Si Si O O O O O O O Si O O Si O O O Si Si Si Si O O Si O O O Si O Si O O O O O O O Si O O O Si O Si O O Si Si O O Si O Si O O Si Si O O O Si O Si O O Si O Si O O O O Hf Hf O Hf Hf O O O O O O O O Hf O O Hf Hf O Hf O Hf Hf O O O Hf O Hf Hf O Hf O Hf O O O O Hf O Hf Hf O Hf O Hf O Hf O O O O O O O O O O O O O O O Hf Hf Hf O O O O Lu O O Nb Lu O O O O Lu Nb O O Lu Lu O O O Lu O", "tags": "0001000011000001111000010111010011111001001001101011111011010011100111102112122122111112222121222111112112221121221212221112111222121122212121121111111111111111111111", "positions_angstrom": [[8.595, 2.858, 5.115], [7.49, 2.323, 7.426], [4.572, 2.184, 7.71], [3.053, 5.701, 16.653], [8.938, 7.068, 8.367], [7.246, 3.088, 6.017], [4.482, 1.883, 6.121], [7.182, 4.684, 6.299], [6.459, 0.455, 15.623], [4.644, 9.563, 10.006], [0.291, 10.341, 7.78], [3.583, 8.041, 5.664], [9.866, 8.601, 6.074], [5.073, 6.066, 6.228], [10.054, 2.414, 5.718], [9.401, 4.273, 12.021], [2.679, 6.886, 11.763], [3.86, 2.458, 9.193], [3.302, 4.045, 9.516], [5.875, 2.416, 5.437], [7.478, 7.368, 6.265], [3.532, 6.531, 6.268], [8.811, 2.454, 8.348], [9.55, 6.737, 15.772], [6.568, 6.095, 6.802], [8.904, 3.758, 9.305], [2.925, 1.039, 9.414], [2.462, 5.886, 13.057], [2.935, 6.519, 7.788], [0.558, 6.638, 16.38], [10.207, 0.818, 5.38], [3.209, 9.513, 6.251], [0.904, 5.606, 13.465], [9.729, 8.883, 11.651], [1.475, 2.28, 13.897], [4.98, 2.258, 10.325], [8.981, 1.147, 9.248], [2.65, 5.409, 5.454], [6.499, 6.269, 8.423], [10.376, 9.787, 12.831], [4.184, 0.282, 5.876], [2.167, 3.931, 5.995], [1.377, 6.133, 9.678], [8.343, 9.506, 7.892], [10.048, 2.59, 7.328], [7.605, 6.897, 9.43], [5.522, 2.187, 12.888], [9.527, 10.202, 8.79], [7.953, 5.775, 10.61], [0.786, 3.398, 5.292], [3.631, 4.211, 16.574], [10.276, 9.406, 14.422], [9.818, 9.513, 10.188], [2.099, 8.873, 10.108], [1.64, 7.42, 10.686], [2.064, 4.099, 7.629], [3.201, 9.888, 9.37], [5.542, 8.567, 12.31], [1.741, 9.798, 5.656], [8.367, 4.128, 10.785], [8.673, 8.107, 7.098], [3.147, 9.31, 7.854], [0.196, 7.537, 11.46], [1.248, 9.378, 15.096], [5.965, 9.281, 10.936], [3.262, 2.797, 5.59], [2.335, 5.307, 8.7], [6.941, 8.259, 10.028], [3.311, 6.815, 14.153], [6.114, 1.887, 11.423], [8.402, 8.204, 12.181], [0.245, 10.005, 6.19], [4.082, 2.769, 23.818], [5.257, 2.721, 20.162], [9.47, 0.075, 15.174], [1.641, 2.768, 23.878], [9.176, 1.032, 19.637], [2.79, 4.518, 23.453], [9.29, 8.017, 21.864], [1.385, 9.679, 18.592], [0.202, 6.267, 22.354], [9.331, 9.772, 23.814], [4.8, 6.168, 20.132], [2.383, 3.103, 16.752], [8.434, 7.115, 16.88], [5.101, 1.056, 17.966], [5.471, 7.877, 18.144], [9.33, 2.772, 23.817], [6.889, 2.77, 23.871], [2.789, 1.017, 23.452], [6.57, 1.02, 22.053], [7.181, 4.588, 18.54], [8.036, 4.519, 23.445], [3.926, 4.328, 19.763], [1.641, 9.766, 23.877], [0.204, 2.769, 22.348], [9.293, 1.026, 21.86], [1.115, 3.016, 18.48], [4.103, 0.902, 19.764], [7.94, 6.606, 19.58], [2.123, 4.829, 19.141], [4.634, 8.743, 15.53], [2.79, 8.016, 23.454], [2.744, 10.12, 17.131], [8.323, 1.657, 15.801], [5.452, 6.27, 22.344], [6.566, 4.52, 22.054], [8.037, 8.018, 23.446], [4.526, 3.832, 15.192], [6.562, 2.662, 18.364], [4.042, 1.02, 21.866], [0.059, 9.892, 20.256], [6.89, 6.27, 23.87], [4.083, 9.772, 23.824], [9.092, 8.232, 19.817], [4.041, 8.024, 21.867], [0.946, 6.307, 18.383], [8.039, 1.02, 23.444], [1.318, 1.018, 22.062], [0.205, 9.767, 22.347], [10.441, 6.292, 20.192], [8.876, 4.607, 19.762], [2.746, 2.418, 19.546], [5.452, 2.769, 22.345], [10.196, 4.569, 18.21], [10.476, 8.219, 18.344], [10.469, 2.818, 20.175], [1.316, 4.52, 22.067], [1.643, 6.267, 23.885], [4.085, 6.27, 23.821], [0.482, 1.029, 18.174], [6.891, 9.77, 23.872], [5.279, 9.755, 20.258], [6.711, 5.597, 13.447], [9.287, 4.525, 21.862], [4.039, 4.523, 21.864], [9.331, 6.269, 23.825], [7.958, 2.705, 19.939], [1.318, 8.014, 22.065], [4.216, 8.103, 19.651], [5.452, 9.77, 22.348], [6.795, 6.456, 17.789], [8.074, 9.865, 19.617], [6.568, 8.02, 22.055], [8.169, 1.428, 17.822], [10.147, 2.548, 15.918], [3.576, 2.689, 13.54], [8.014, 3.066, 14.25], [3.251, 4.542, 12.774], [4.773, 0.061, 16.177], [10.341, 3.68, 14.026], [2.824, 9.833, 19.912], [9.592, 7.909, 14.59], [6.861, 3.102, 16.404], [3.679, 1.054, 15.097], [2.658, 7.78, 15.969], [6.545, 4.245, 14.772], [6.236, 5.748, 15.947], [7.297, 2.982, 11.137], [1.426, 1.158, 15.689], [5.361, 7.367, 13.929], [4.651, 3.988, 17.879], [9.112, 5.447, 14.885], [2.503, 7.705, 18.462], [9.101, 6.307, 12.802], [6.582, 0.31, 11.19]]}, "structure_after_r2SCAN": {"cell_angstrom": [10.5, 10.5, 29.0], "elements": "O O O O O Si Si O O O O O O O Si O O Si O O O Si Si Si Si O O Si O O O Si O Si O O O O O O O Si O O O Si O Si O O Si Si O O Si O Si O O Si Si O O O Si O Si O O Si O Si O O O O Hf Hf O Hf Hf O O O O O O O O Hf O O Hf Hf O Hf O Hf Hf O O O Hf O Hf Hf O Hf O Hf O O O O Hf O Hf Hf O Hf O Hf O Hf O O O O O O O O O O O O O O O Hf Hf Hf O O O O Lu O O Nb Lu O O O O Lu Nb O O Lu Lu O O O Lu O", "tags": "0001000011000001111000010111010011111001001001101011111011010011100111102112122122111112222121222111112112221121221212221112111222121122212121121111111111111111111111", "positions_angstrom": [[8.595, 2.858, 5.115], [7.49, 2.323, 7.426], [4.572, 2.184, 7.71], [3.697, 5.927, 16.724], [8.938, 7.068, 8.367], [7.246, 3.088, 6.017], [4.482, 1.883, 6.121], [7.182, 4.684, 6.299], [7.148, 0.566, 15.587], [4.759, 9.584, 9.861], [0.291, 10.341, 7.78], [3.583, 8.041, 5.664], [9.866, 8.601, 6.074], [5.073, 6.066, 6.228], [10.054, 2.414, 5.718], [9.66, 4.371, 11.948], [2.936, 6.93, 11.662], [3.927, 2.494, 9.2], [3.314, 4.057, 9.514], [5.875, 2.416, 5.437], [7.478, 7.368, 6.265], [3.532, 6.531, 6.268], [8.811, 2.454, 8.348], [10.209, 6.853, 15.802], [6.568, 6.095, 6.802], [8.947, 3.767, 9.288], [3.019, 1.067, 9.458], [2.98, 5.976, 12.994], [2.935, 6.519, 7.788], [1.249, 6.79, 16.331], [10.207, 0.818, 5.38], [3.209, 9.513, 6.251], [1.468, 5.576, 13.464], [9.868, 8.925, 11.674], [2.079, 2.385, 13.898], [5.177, 2.381, 10.201], [9.006, 1.153, 9.251], [2.65, 5.409, 5.454], [6.499, 6.269, 8.423], [10.598, 9.882, 12.765], [4.184, 0.282, 5.876], [2.167, 3.931, 5.995], [1.43, 6.164, 9.711], [8.343, 9.506, 7.892], [10.048, 2.59, 7.328], [7.64, 6.862, 9.417], [5.666, 1.9, 12.732], [9.527, 10.202, 8.79], [8.026, 5.783, 10.611], [0.786, 3.398, 5.292], [4.364, 4.454, 16.647], [10.814, 9.501, 14.337], [9.841, 9.484, 10.18], [2.193, 8.928, 10.137], [1.788, 7.454, 10.693], [2.064, 4.099, 7.629], [3.273, 9.923, 9.351], [5.681, 8.788, 12.193], [1.741, 9.798, 5.656], [8.522, 4.17, 10.798], [8.673, 8.107, 7.098], [3.147, 9.31, 7.854], [0.372, 7.591, 11.527], [1.864, 9.496, 14.796], [6.095, 9.369, 10.764], [3.262, 2.797, 5.59], [2.335, 5.307, 8.7], [7.056, 8.246, 10.014], [3.82, 6.99, 14.032], [6.287, 1.879, 11.27], [8.577, 8.244, 12.309], [0.245, 10.005, 6.19], [5.011, 2.932, 23.864], [6.168, 2.893, 20.198], [10.16, 0.174, 15.23], [2.57, 2.931, 23.925], [10.057, 1.169, 19.652], [3.719, 4.68, 23.499], [10.219, 8.18, 21.91], [2.231, 9.784, 18.628], [1.13, 6.43, 22.4], [10.26, 9.935, 23.861], [5.761, 6.338, 20.134], [3.152, 3.322, 16.798], [9.205, 7.256, 17.007], [5.849, 1.164, 17.965], [6.302, 8.13, 18.178], [10.259, 2.934, 23.863], [7.818, 2.932, 23.918], [3.718, 1.18, 23.498], [7.499, 1.183, 22.1], [8.083, 4.719, 18.615], [8.965, 4.682, 23.492], [4.794, 4.502, 19.818], [2.569, 9.928, 23.923], [1.132, 2.932, 22.394], [10.222, 1.188, 21.907], [2.032, 3.154, 18.577], [5.023, 1.07, 19.823], [8.824, 6.744, 19.719], [2.998, 4.988, 19.221], [5.263, 8.901, 15.435], [3.718, 8.179, 23.5], [3.302, 10.093, 16.964], [8.985, 1.78, 15.815], [6.38, 6.432, 22.39], [7.495, 4.683, 22.101], [8.966, 8.181, 23.492], [5.273, 4.118, 15.261], [7.439, 2.818, 18.452], [4.971, 1.183, 21.913], [0.967, 10.018, 20.305], [7.819, 6.433, 23.916], [5.012, 9.935, 23.87], [10.023, 8.352, 19.862], [4.97, 8.186, 21.913], [1.853, 6.431, 18.323], [8.968, 1.183, 23.49], [2.247, 1.181, 22.109], [1.134, 9.93, 22.394], [11.364, 6.447, 20.209], [9.802, 4.748, 19.809], [3.658, 2.593, 19.635], [6.381, 2.932, 22.391], [11.093, 4.686, 18.244], [11.344, 8.34, 18.336], [11.369, 2.978, 20.248], [2.245, 4.683, 22.113], [2.571, 6.43, 23.931], [5.014, 6.432, 23.867], [1.316, 1.192, 18.216], [7.819, 9.933, 23.918], [6.181, 9.928, 20.319], [7.262, 5.81, 13.568], [10.216, 4.688, 21.908], [4.967, 4.686, 21.91], [10.26, 6.431, 23.872], [8.876, 2.836, 19.988], [2.247, 8.176, 22.112], [5.085, 8.282, 19.698], [6.38, 9.933, 22.395], [7.605, 6.642, 18.01], [8.997, 9.989, 19.672], [7.496, 8.183, 22.101], [8.954, 1.534, 17.858], [10.782, 2.654, 15.844], [4.152, 2.891, 13.674], [8.592, 3.192, 14.285], [3.913, 4.717, 12.748], [5.482, 0.195, 16.171], [10.897, 3.741, 13.933], [3.741, 10.048, 19.852], [10.158, 8.0, 14.592], [7.574, 3.216, 16.496], [4.347, 1.27, 15.246], [3.23, 8.02, 15.806], [7.294, 4.508, 14.992], [7.061, 5.874, 16.223], [7.466, 3.029, 11.224], [1.985, 1.204, 15.654], [5.878, 7.596, 13.764], [5.426, 4.239, 17.919], [9.655, 5.546, 14.967], [3.338, 7.852, 18.634], [9.371, 6.349, 12.845], [6.794, 0.354, 10.879]]}, "run_times": ["melt and quench of 2 cells with the learned potential PET-MAD, 64 runs (166 atoms): 3,004 to 6,030 s each on 4 vCPUs (AMD EPYC).", "r²SCAN relaxation, 127 runs (166 atoms): 113 to 1,209 s each on 16 vCPUs (AMD EPYC, Intel Xeon).", "HSE06 single point, 4 runs (166 atoms): 428 to 587 s each on 16 vCPUs (AMD EPYC)."]}